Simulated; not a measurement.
{"formula": "KLaP2Se6", "space_group": "P2_1/c", "property": "effective masses", "method": {"name": "r²SCAN+rVV10 without spin–orbit coupling or phonons, as the bare bands' conductivity masses, averaged over each edge's carriers at 300 K", "program": "The DFT code and BoltzTraP2 26.3.1", "known_error": "In our tests against HSE06 with spin–orbit coupling, r²SCAN's mean masses were 8% off for the electrons of 12 semiconductors and 13% off for the holes of nine, which were mostly too light."}, "notes": ["A carrier's mass is the harmonic mean over directions.", "The distance to the next band is the least at one k-point, among the states within 0.1 eV of the edge.", "Coordinates of k are in the reciprocal axes of the conventional cell.", "The remaining notes are on the crystal's structure and ground state.", "The gap in r²SCAN+rVV10 is typically 20 to 30% too narrow, by our tests."], "structure": {"cell": {"a": 12.358, "b": 7.811, "c": 11.909, "beta": 109.85}, "sites": [["K", "4e", 0.1297, 0.0904, 0.3751], ["La", "4e", 0.3484, 0.6039, 0.5948], ["P", "4e", 0.2057, 0.6162, 0.2647], ["P", "4e", 0.3216, 0.0988, 0.753], ["Se", "4e", 0.1041, 0.5172, 0.3663], ["Se", "4e", 0.1232, 0.7085, 0.0822], ["Se", "4e", 0.2097, 0.2103, 0.1381], ["Se", "4e", 0.3258, 0.6868, 0.8632], ["Se", "4e", 0.4082, 0.193, 0.9355], ["Se", "4e", 0.4463, 0.5234, 0.1821]], "relaxed_in": "r²SCAN+rVV10", "starting_structure": "a calculated one from the Materials Project"}, "values": {"electron_mass_mₑ": 2.1, "electron_masses_by_direction_mₑ": {"at 9° from a": 1.2, "along b": 3.2, "at 9° from the normal to the ab plane": 4.4}, "electron_density_of_states_mass_mₑ": 3.4, "effective_density_of_conduction_states_at_300_K_per_cm3": 1.6e+20, "conduction_bottom_at": "near k = (0, 0.17, 0)", "distance_to_the_next_conduction_band_eV": 0.0, "hole_mass_mₑ": 2.6, "hole_masses_by_direction_mₑ": {"at 5° from c": 1.6, "along b": 3.3, "at 5° from the normal to the bc plane": 4.6}, "hole_density_of_states_mass_mₑ": 3.1, "effective_density_of_valence_states_at_300_K_per_cm3": 1.3e+20, "valence_top_at": "Γ", "distance_to_the_next_valence_band_eV": 0.0}, "ground_state": {"method": "r²SCAN+rVV10", "program": "dft", "energy_above_hull_meV_per_atom": 0, "magnetic_order": "none"}, "run_times": {"this_property": ["r²SCAN+rVV10 single point with band energies, 7 runs (40 atoms, 12 k-points): from 10 s (bands at 1 k-point) to 5.8 min (bands at 320 k-points) on 16 vCPUs, summing to 15 min.", "BoltzTraP2, band interpolation and Boltzmann transport (40 atoms, 17 bands, 403 irreducible k-points): 13 s on 4 vCPUs (Intel Xeon).", "Together these used 4.1 vCPU-hours."]}}